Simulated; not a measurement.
{"formula": "MgZrZnIn", "space_group": "Pmmm", "property": "plasma frequency and Fermi velocity", "method": {"name": "r²SCAN", "program": "The DFT code and BoltzTraP2 26.3.1", "known_error": "In our tests on 28 metals, its plasma frequencies missed the measured ones by 13% in the median and were mostly too high, most of all in the magnets Fe and FeSn, at 1.7 and 2.6 times the measured."}, "notes": ["BoltzTraP2 interpolated the bands from 425 irreducible k-points. The sums over the Fermi surface are at 300 K, without spin–orbit coupling. The plasma frequency is Drude's, unscreened. All electrons are taken to have one mean free path λ, which isn't calculated. Correlations that make electrons heavier are left out."], "structure": {"cell": {"a": 4.175, "b": 4.326, "c": 4.336}, "sites": [["Mg", "1a", 0, 0, 0], ["Zr", "1g", 0, 0.5, 0.5], ["Zn", "1f", 0.5, 0.5, 0], ["In", "1d", 0.5, 0, 0.5]], "relaxed_in": "r²SCAN", "starting_structure": "a calculated one from the Alexandria database"}, "values": {"plasma_frequency_eV": 4.34, "rms_fermi_velocity_1e5_m_per_s": 6.32, "resistivity_times_mean_free_path_1e-16_ohm_m2": 17.8, "lowest_plasma_frequency_eV": 4.25, "highest_plasma_frequency_eV": 4.41, "resistivity_times_mean_free_path_along_best_axis_1e-16_ohm_m2": 16.6, "resistivity_times_mean_free_path_along_worst_axis_1e-16_ohm_m2": 18.7}, "ground_state": {"method": "r²SCAN", "program": "dft", "energy_above_hull_meV_per_atom": 24, "magnetic_order": "none"}, "notes_on_the_results": {"notes": ["The plasma frequency is 4.41 eV along a, 4.36 along c and 4.25 along b, with a root mean square of 4.34. On their own k-mesh, these sums have 0.35 states per eV and atom at the Fermi level.", "The resistivity times λ is 16.6 × 10⁻¹⁶ Ω m² along c, 18.3 along b and 18.7 along a, with a harmonic mean of 17.8."]}, "run_times": {"this_property": ["r²SCAN single point with band energies, 3 runs (4 atoms, 588 k-points): from 9 s (bands at 164 k-points) to 16 s (bands at 425 k-points) on 4 vCPUs (AMD EPYC), summing to 38 s.", "BoltzTraP2, band interpolation and Boltzmann transport, 2 runs (4 atoms, 4 bands): 8 s (164 irreducible k-points) and 8 s (425 irreducible k-points) on 4 vCPUs (AMD EPYC).", "Together these used 3.6 vCPU-minutes."]}}